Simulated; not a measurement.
{"material": "amorphous Zr₀.₈Er₀.₂O₁.₉ on monolayer MoS₂", "family": "amorphous insulators on monolayer channels", "design": {"channel": "MoS2", "host": "Zr", "guest": "Er", "share": 0.2, "nitrogen": 0}, "what": "one periodic stack of amorphous Zr₀.₈Er₀.₂O₁.₉ and monolayer MoS₂, with two interfaces", "formula": "Er8Mo12Zr32H8O80S24", "method": "A stack is periodic, with one perfect trigonal prismatic sheet of 12 formula units between the two faces of a film of the insulator. The film was melted and quenched alone by the learned potential PET-MAD, with every mass set to 25 u, and four hydrogens on each face, which extra anions balance (two H₂O in an oxide). Restraints kept it within 21 Å, the anions apart, and each hydrogen on an anion near its face. That potential, with D3's dispersion, laid the sheet on the film and set the stack's height. Then r²SCAN+rVV10 relaxed its atoms for up to about eight steps at Γ, and r²SCAN at one other k-point lined up the sheet and the film's middle by the potentials at their atoms. The insulator's edges are medians over 6 cells of the glass alone, which PET-MAD quenched and r²SCAN relaxed. They are from PBE0 with 1/ε∞ of exact exchange, in one snapshot of PET-MAD's zero-point and 300 K vibrations. The sheet is cut from the 2H crystal, as r²SCAN+rVV10 relaxes that. Its edges are the free sheet's in HSE06, each moved as spin–orbit coupling moves r²SCAN's. The code is our DFT code, but for the crystal, the spin–orbit shifts and the glass's ε∞, which are VASP's.", "check_against_measurements": {"summary": "This method failed its check, against 20 barriers for holes by photoemission on MoS₂ and WS₂ of one or more layers. A change of insulator was 1.31 eV off (root mean square), where 0.5 was allowed and predicting no change gives 1.28. The values were 1.0 eV off, and the worst, one each of TiO₂ and ZnO, 2.5 eV. Three changes of channel on silica were 0.95 eV off, against 0.57. Six conduction edges by internal photoemission were from 0.4 eV too low to 1.4 eV too high. These figures are from before hydrogen was tethered to the anions in the melt. The channel's gap, which the barrier for electrons subtracts, is unchecked, as are the density, the permittivity and the bonds.", "properties": {}}, "known_limit": "Where our DFT code holds a lanthanide's 4f shell in the core, it uses pslibrary's PAW files with an added f projector. That projector was set by agreement with VASP, so a repeat in VASP isn't wholly independent.", "caveats": ["The barriers rest on the dipoles of the film's faces, which the potential and the assumed amount of hydrogen set, and the standard errors leave that out. The potential feels no long-range field, and nothing keeps a film unpolarised. So a stack's barriers are for the film's middle, between faces whose own can differ by 2 eV. An insulator that is grown on a sheet may meet it quite differently, and its screening of the sheet's gap isn't included.", "A stack has a gap if r²SCAN gives it over 0.3 eV at its one k-point. The others are averaged in, and the mean is unsound if they are the majority.", "The learned potential treated Er as Y. DFT has Er with its 4f shell in the core, so the edges leave out any 4f levels.", "By our own rule, a cell is partly crystallised if its cations' strongest Bragg peak is over half a perfect crystal's. Glassy ones have 0.15 to 0.4 of it, and some lie between.", "The hybrid's gaps of these glasses can miss those of real films by about 2 eV either way. Silica's is 9.9 eV against a measured 8.9 (Afanas'ev and Stesmans, 2000).", "The quick quench leaves defects in some films, such as molecules of water, or silicon with under four anions."], "against_photoemission": "This very pair wasn't compared. In the check's ZrO₂ on monolayer MoS₂, the barrier for holes is 1.51 eV below one group's measured value. In the check's ZrO₂ on multilayer MoS₂, the barrier for holes is 0.23 eV above one group's measured value. Those two groups' measurements conflict by about 1.7 eV, once the calculated change with thickness is allowed for. This design may miss by another amount.", "this_stack": {"electron_barrier_ev": 2.33, "hole_barrier_ev": 1.173, "r2scan_gap_at_one_k_point_ev": 2.115}, "mean_of_all_stacks": {"electron_barrier_ev": 2.247, "hole_barrier_ev": 1.257, "percent_with_a_gap": 100.0}, "partly_crystallised": false, "strongest_bragg_peak_of_the_cations": 0.289, "closest_pair_across_without_hydrogen": {"atoms": "S–O", "angstrom": 2.92}, "hydrogens_on_no_anion": 0, "oxygens_with_two_or_more_hydrogens": 0, "quench_ps": 13.8, "structure_from_learned_potential": {"lattice_angstrom": [[11.0, 0.0, 0.0], [-5.5, 9.526, 0.0], [0.0, 0.0, 24.985]], "sites_fractional": [["Mo", 0.1806, 0.6835, 0.0731], ["S", 0.8499, 0.3542, 0.0093], ["S", 0.846, 0.3504, 0.1335], ["Mo", 0.3483, 0.0189, 0.0722], ["S", 0.0151, 0.684, 0.0103], ["S", 0.0133, 0.6845, 0.1345], ["Mo", 0.1811, 0.1847, 0.072], ["S", 0.8481, 0.8499, 0.0089], ["S", 0.8468, 0.8512, 0.1332], ["Mo", 0.348, 0.5175, 0.0723], ["S", 0.0161, 0.1858, 0.0094], ["S", 0.0124, 0.1831, 0.1339], ["Mo", 0.5137, 0.8494, 0.0713], ["S", 0.1816, 0.5182, 0.0105], ["S", 0.1817, 0.517, 0.1354], ["Mo", 0.5144, 0.3507, 0.0713], ["S", 0.1811, 0.0178, 0.0099], ["S", 0.1806, 0.0183, 0.1345], ["Mo", 0.6805, 0.6834, 0.0713], ["S", 0.3471, 0.3514, 0.0097], ["S", 0.3491, 0.3514, 0.1339], ["Mo", 0.8486, 0.0179, 0.0704], ["S", 0.5132, 0.6824, 0.0093], ["S", 0.5154, 0.6851, 0.134], ["Mo", 0.6804, 0.1875, 0.0698], ["S", 0.3474, 0.8505, 0.0112], ["S", 0.3493, 0.8524, 0.1346], ["Mo", 0.8474, 0.5178, 0.0719], ["S", 0.5121, 0.1842, 0.0087], ["S", 0.5158, 0.1857, 0.1336], ["Mo", 0.0141, 0.8505, 0.0719], ["S", 0.6813, 0.5172, 0.0093], ["S", 0.6803, 0.5174, 0.1338], ["Mo", 0.0145, 0.3513, 0.0722], ["S", 0.6805, 0.0173, 0.0083], ["S", 0.6806, 0.0219, 0.1295], ["O", 0.5446, 0.3217, 0.5501], ["Zr", 0.1637, 0.5099, 0.4322], ["O", 0.3636, 0.0904, 0.8535], ["Zr", 0.7982, 0.302, 0.453], ["Er", 0.2856, 0.8277, 0.3127], ["O", 0.4097, 0.2302, 0.6551], ["Zr", 0.346, 0.8475, 0.4526], ["O", 0.7009, 0.7444, 0.3072], ["O", 0.3928, 0.7208, 0.5691], ["O", 0.1425, 0.8028, 0.691], ["Zr", 0.6456, 0.5412, 0.3256], ["Zr", 0.1479, 0.4056, 0.7949], ["O", 0.9414, 0.1624, 0.596], ["O", 0.5187, 0.837, 0.4675], ["Zr", 0.5655, 0.3385, 0.7105], ["O", 0.5964, 0.1528, 0.4393], ["O", 0.9258, 0.3046, 0.6755], ["Zr", 0.1821, 0.6166, 0.5775], ["O", 0.6899, 0.0241, 0.7555], ["O", 0.8228, 0.9823, 0.6724], ["O", 0.931, 0.2576, 0.7864], ["O", 0.6043, 0.0181, 0.8584], ["O", 0.3966, 0.14, 0.7445], ["O", 0.7596, 0.2189, 0.5272], ["O", 0.0493, 0.4147, 0.5764], ["Zr", 0.7374, 0.5413, 0.5504], ["O", 0.573, 0.5719, 0.4053], ["O", 0.313, 0.2213, 0.4498], ["Zr", 0.2354, 0.0359, 0.6882], ["O", 0.0651, 0.5451, 0.7625], ["Zr", 0.8358, 0.2923, 0.5991], ["O", 0.6118, 0.0535, 0.6102], ["Zr", 0.1267, 0.6853, 0.8388], ["Zr", 0.6219, 0.9389, 0.6813], ["O", 0.6693, 0.2727, 0.7652], ["O", 0.1107, 0.1096, 0.6605], ["O", 0.8779, 0.8445, 0.4174], ["Zr", 0.945, 0.1978, 0.3605], ["O", 0.3158, 0.4652, 0.46], ["O", 0.2869, 0.8136, 0.7924], ["Zr", 0.4958, 0.1609, 0.5988], ["O", 0.1375, 0.602, 0.2898], ["O", 0.0494, 0.988, 0.5539], ["O", 0.7239, 0.95, 0.234], ["O", 0.6351, 0.8342, 0.6102], ["O", 0.8942, 0.2351, 0.8948], ["O", 0.8326, 0.7082, 0.5043], ["O", 0.394, 0.9634, 0.526], ["Zr", 0.3868, 0.3926, 0.392], ["Er", 0.4793, 0.6122, 0.6221], ["Zr", 0.2969, 0.1925, 0.8059], ["O", 0.9622, 0.7054, 0.8333], ["O", 0.5817, 0.3611, 0.3683], ["Zr", 0.2466, 0.4918, 0.2921], ["Zr", 0.1978, 0.0428, 0.4074], ["Er", 0.92, 0.4738, 0.3187], ["O", 0.5268, 0.9939, 0.3174], ["O", 0.2258, 0.5812, 0.6552], ["O", 0.7897, 0.9934, 0.3478], ["O", 0.4935, 0.7296, 0.7015], ["Zr", 0.2793, 0.723, 0.7184], ["Zr", 0.1155, 0.3066, 0.6387], ["O", 0.8576, 0.6447, 0.3498], ["O", 0.0086, 0.3296, 0.2994], ["O", 0.2901, 0.9934, 0.2568], ["Er", 0.3771, 0.3686, 0.5234], ["Zr", 0.8684, 0.3771, 0.7376], ["O", 0.1925, 0.2797, 0.8362], ["O", 0.1099, 0.9022, 0.3389], ["O", 0.6603, 0.2767, 0.6512], ["O", 0.6645, 0.6816, 0.8013], ["O", 0.4544, 0.3837, 0.7775], ["O", 0.1531, 0.3208, 0.7217], ["O", 0.9058, 0.8073, 0.718], ["O", 0.9805, 0.2868, 0.4354], ["O", 0.7332, 0.4586, 0.269], ["O", 0.5537, 0.5178, 0.6867], ["O", 0.4343, 0.4715, 0.3123], ["Zr", 0.869, 0.7913, 0.7938], ["O", 0.2887, 0.0054, 0.6104], ["Zr", 0.7912, 0.0894, 0.8361], ["O", 0.294, 0.3996, 0.5964], ["O", 0.3262, 0.586, 0.7772], ["O", 0.7986, 0.471, 0.4829], ["Er", 0.4924, 0.0292, 0.7886], ["Zr", 0.564, 0.9101, 0.5476], ["O", 0.4102, 0.7093, 0.2878], ["Zr", 0.8989, 0.8704, 0.3404], ["Zr", 0.5029, 0.5821, 0.7555], ["O", 0.3309, 0.1821, 0.3469], ["O", 0.2114, 0.2904, 0.2535], ["Zr", 0.8665, 0.949, 0.5927], ["Er", 0.6782, 0.7521, 0.4659], ["O", 0.9849, 0.9793, 0.2623], ["Zr", 0.1671, 0.9079, 0.5468], ["O", 0.5645, 0.5755, 0.5413], ["O", 0.0854, 0.7295, 0.5872], ["O", 0.2143, 0.8151, 0.9005], ["O", 0.2139, 0.4175, 0.3665], ["Er", 0.972, 0.0908, 0.7338], ["Zr", 0.1995, 0.0865, 0.2836], ["Er", 0.9366, 0.6744, 0.4365], ["O", 0.8854, 0.9747, 0.8162], ["O", 0.429, 0.927, 0.7026], ["O", 0.8103, 0.5168, 0.7113], ["Zr", 0.5483, 0.1618, 0.3662], ["O", 0.8258, 0.7287, 0.6108], ["O", 0.7768, 0.2567, 0.3626], ["O", 0.8529, 0.494, 0.6019], ["O", 0.982, 0.5095, 0.4047], ["O", 0.0638, 0.0975, 0.3653], ["O", 0.273, 0.6992, 0.3925], ["O", 0.3519, 0.9809, 0.3925], ["O", 0.1369, 0.043, 0.763], ["Zr", 0.9321, 0.6807, 0.6621], ["O", 0.1496, 0.8761, 0.4624], ["Zr", 0.6113, 0.8732, 0.2987], ["O", 0.7539, 0.9308, 0.5245], ["O", 0.1889, 0.6513, 0.4925], ["O", 0.1018, 0.4947, 0.8659], ["H", 0.7038, 0.4304, 0.2326], ["H", 0.7155, 0.0099, 0.2077], ["H", 0.9117, 0.981, 0.2409], ["H", 0.1222, 0.255, 0.2353], ["H", 0.3148, 0.0099, 0.8775], ["H", 0.282, 0.8217, 0.9265], ["H", 0.0274, 0.411, 0.885], ["H", 0.8438, 0.232, 0.9268]]}, "structure_after_r2scan": {"lattice_angstrom": [[11.0, 0.0, 0.0], [-5.5, 9.526, 0.0], [0.0, 0.0, 24.985]], "sites_fractional": [["Mo", 0.2038, 0.7403, 0.0718], ["S", 0.872, 0.4089, 0.0081], ["S", 0.8703, 0.4069, 0.1333], ["Mo", 0.371, 0.0739, 0.072], ["S", 0.0377, 0.7402, 0.0089], ["S", 0.0369, 0.7403, 0.1342], ["Mo", 0.2041, 0.2403, 0.0713], ["S", 0.8712, 0.9066, 0.008], ["S", 0.8704, 0.9071, 0.1327], ["Mo", 0.3705, 0.5734, 0.0709], ["S", 0.0389, 0.2409, 0.0082], ["S", 0.0364, 0.2395, 0.1335], ["Mo", 0.5367, 0.9064, 0.0711], ["S", 0.2039, 0.5743, 0.0088], ["S", 0.2039, 0.5724, 0.134], ["Mo", 0.5372, 0.4072, 0.0709], ["S", 0.2046, 0.0735, 0.0089], ["S", 0.2035, 0.0738, 0.1342], ["Mo", 0.7036, 0.7404, 0.0707], ["S", 0.3702, 0.4067, 0.0084], ["S", 0.3712, 0.4074, 0.1336], ["Mo", 0.8714, 0.074, 0.0702], ["S", 0.5365, 0.74, 0.0082], ["S", 0.5369, 0.7396, 0.1333], ["Mo", 0.7039, 0.2422, 0.07], ["S", 0.3705, 0.9076, 0.0097], ["S", 0.3713, 0.9068, 0.1344], ["Mo", 0.8709, 0.5743, 0.0712], ["S", 0.5355, 0.24, 0.0083], ["S", 0.5387, 0.2417, 0.1337], ["Mo", 0.0374, 0.9066, 0.0712], ["S", 0.7042, 0.5737, 0.0084], ["S", 0.7038, 0.5742, 0.1335], ["Mo", 0.0374, 0.4067, 0.071], ["S", 0.703, 0.0731, 0.0081], ["S", 0.7046, 0.0772, 0.1312], ["O", 0.5371, 0.3074, 0.5505], ["Zr", 0.1592, 0.4952, 0.4335], ["O", 0.3628, 0.0799, 0.8522], ["Zr", 0.7917, 0.2873, 0.4528], ["Er", 0.2817, 0.8136, 0.315], ["O", 0.4028, 0.2136, 0.6548], ["Zr", 0.3419, 0.8313, 0.4528], ["O", 0.695, 0.7295, 0.3068], ["O", 0.3873, 0.702, 0.5731], ["O", 0.1378, 0.7889, 0.6902], ["Zr", 0.6403, 0.5263, 0.3277], ["Zr", 0.141, 0.3898, 0.7951], ["O", 0.9333, 0.1454, 0.5966], ["O", 0.5118, 0.8156, 0.4686], ["Zr", 0.5572, 0.3216, 0.7103], ["O", 0.5898, 0.1354, 0.4393], ["O", 0.9211, 0.2879, 0.6761], ["Zr", 0.175, 0.5977, 0.5788], ["O", 0.6752, 0.0088, 0.7552], ["O", 0.8148, 0.9651, 0.6748], ["O", 0.9239, 0.2398, 0.7852], ["O", 0.5887, 0.9987, 0.8567], ["O", 0.3864, 0.1224, 0.7442], ["O", 0.7529, 0.2065, 0.5271], ["O", 0.0439, 0.3957, 0.5758], ["Zr", 0.7329, 0.524, 0.5499], ["O", 0.5697, 0.5578, 0.4067], ["O", 0.3056, 0.2049, 0.4521], ["Zr", 0.2266, 0.0191, 0.6874], ["O", 0.0566, 0.5298, 0.7639], ["Zr", 0.8286, 0.2719, 0.5996], ["O", 0.6057, 0.0362, 0.6099], ["Zr", 0.12, 0.6688, 0.8389], ["Zr", 0.612, 0.9205, 0.6811], ["O", 0.6606, 0.2552, 0.7656], ["O", 0.1026, 0.0952, 0.6601], ["O", 0.867, 0.8269, 0.4179], ["Zr", 0.9416, 0.1849, 0.3606], ["O", 0.3118, 0.4506, 0.461], ["O", 0.2803, 0.799, 0.7926], ["Zr", 0.4898, 0.1444, 0.5983], ["O", 0.1329, 0.5902, 0.2929], ["O", 0.0393, 0.9649, 0.5559], ["O", 0.7103, 0.9384, 0.2298], ["O", 0.6316, 0.8178, 0.6111], ["O", 0.8743, 0.218, 0.8937], ["O", 0.8295, 0.6926, 0.5044], ["O", 0.3898, 0.9449, 0.526], ["Zr", 0.3821, 0.3773, 0.3938], ["Er", 0.4847, 0.5977, 0.6211], ["Zr", 0.2885, 0.1773, 0.8054], ["O", 0.9656, 0.7049, 0.8352], ["O", 0.5716, 0.3443, 0.3699], ["Zr", 0.242, 0.4786, 0.2945], ["Zr", 0.1919, 0.0277, 0.4086], ["Er", 0.9173, 0.4618, 0.3207], ["O", 0.5207, 0.9755, 0.319], ["O", 0.203, 0.5599, 0.6573], ["O", 0.7867, 0.9817, 0.3446], ["O", 0.4804, 0.7086, 0.6993], ["Zr", 0.2698, 0.7071, 0.7182], ["Zr", 0.1114, 0.2942, 0.6388], ["O", 0.8519, 0.6296, 0.3509], ["O", 0.0032, 0.3178, 0.2998], ["O", 0.2876, 0.9789, 0.2593], ["Er", 0.3732, 0.3565, 0.5244], ["Zr", 0.859, 0.359, 0.7378], ["O", 0.1833, 0.2628, 0.8364], ["O", 0.104, 0.8875, 0.3397], ["O", 0.6534, 0.2589, 0.6513], ["O", 0.6616, 0.6669, 0.7982], ["O", 0.4463, 0.3679, 0.777], ["O", 0.1498, 0.3068, 0.7221], ["O", 0.9022, 0.7896, 0.7162], ["O", 0.974, 0.2732, 0.4358], ["O", 0.7304, 0.4422, 0.272], ["O", 0.5459, 0.5005, 0.6862], ["O", 0.4291, 0.4594, 0.3145], ["Zr", 0.8668, 0.7805, 0.7918], ["O", 0.2811, 0.9916, 0.6091], ["Zr", 0.776, 0.0706, 0.8338], ["O", 0.2925, 0.3916, 0.5967], ["O", 0.3188, 0.5707, 0.7785], ["O", 0.7915, 0.457, 0.4805], ["Er", 0.4812, 0.0121, 0.7866], ["Zr", 0.5561, 0.8894, 0.5482], ["O", 0.4039, 0.6954, 0.2875], ["Zr", 0.8926, 0.8555, 0.3411], ["Zr", 0.4951, 0.5663, 0.7548], ["O", 0.3233, 0.1671, 0.3482], ["O", 0.2053, 0.276, 0.2553], ["Zr", 0.8603, 0.9342, 0.5947], ["Er", 0.6736, 0.7346, 0.468], ["O", 0.9793, 0.9628, 0.2623], ["Zr", 0.1594, 0.8888, 0.5465], ["O", 0.5601, 0.5616, 0.5398], ["O", 0.0778, 0.7118, 0.5872], ["O", 0.2199, 0.7831, 0.9042], ["O", 0.2054, 0.3983, 0.3681], ["Er", 0.9678, 0.0816, 0.7332], ["Zr", 0.194, 0.071, 0.2849], ["Er", 0.9297, 0.6602, 0.4364], ["O", 0.8743, 0.9611, 0.8123], ["O", 0.4207, 0.9108, 0.7019], ["O", 0.8016, 0.498, 0.7108], ["Zr", 0.5418, 0.1451, 0.3667], ["O", 0.8124, 0.7038, 0.6109], ["O", 0.7719, 0.2446, 0.3627], ["O", 0.8478, 0.4751, 0.6008], ["O", 0.9802, 0.4993, 0.4049], ["O", 0.0564, 0.0807, 0.3662], ["O", 0.2716, 0.6837, 0.393], ["O", 0.345, 0.9643, 0.3925], ["O", 0.1268, 0.028, 0.7624], ["Zr", 0.9249, 0.6611, 0.6612], ["O", 0.1418, 0.8575, 0.4618], ["Zr", 0.6057, 0.8579, 0.2969], ["O", 0.747, 0.9113, 0.5254], ["O", 0.1868, 0.6374, 0.4934], ["O", 0.0882, 0.4742, 0.8659], ["H", 0.6855, 0.386, 0.2408], ["H", 0.7155, 0.0187, 0.2118], ["H", 0.9067, 0.9669, 0.2415], ["H", 0.1132, 0.2403, 0.2394], ["H", 0.3254, 0.0092, 0.8799], ["H", 0.3186, 0.8203, 0.911], ["H", 0.0107, 0.39, 0.8835], ["H", 0.8131, 0.2174, 0.9214]]}, "definitions": "The barrier for holes is the channel's valence edge less the insulator's, and that for electrons is the insulator's conduction edge less the channel's. By our own rule, the glass's valence edge passes over one filled level for every 20 anions, which in oxides usually puts it 0.2 to 0.7 eV under the highest, and with nitrogen can put it further. Its conduction edge passes over up to as many empty levels that are spread over fewer than ten atoms.", "run_times": ["r²SCAN and HSE06 on the channel in our DFT code, 2 runs (3 to 12 atoms): 8 to 30 s each on 16 vCPUs (AMD EPYC, Intel Xeon).", "melt, quench and vibrations of the glass with PET-MAD, 6 runs (87 atoms): 1,726 to 1,826 s each on 4 vCPUs (AMD EPYC).", "r²SCAN relaxation of the glass in our DFT code, 6 runs (87 atoms): 86 to 186 s each on 16 vCPUs (AMD EPYC).", "levels of the glass in our DFT code, once with HSE06 and twice with dielectric-dependent PBE0, 6 runs (87 atoms): 162 to 444 s each on 16 vCPUs (AMD EPYC, Intel Xeon).", "melt and quench of the film with PET-MAD, 16 runs (128 atoms): 2,053 to 2,733 s each on 4 vCPUs (AMD EPYC).", "relaxation of the sheet on the film with PET-MAD and D3, 16 runs (164 atoms): 289 to 742 s each on 4 vCPUs (AMD EPYC, Intel Xeon).", "r²SCAN+rVV10 relaxation of the stack in our DFT code, 16 runs (164 atoms): 76 to 183 s each on 16 vCPUs (AMD EPYC, Intel Xeon)."]}